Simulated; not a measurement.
{"step": "Ir(MeCp)(cod)* → Ir(MeCp)* + cod*", "covered_by": "O*, 8 in the cell, or 5.0 a nm²", "abbreviations": {"MeCp": "methylcyclopentadienyl, C6H7", "cod": "1,5-cyclooctadiene, C8H12"}, "face": "Ir(111)", "about": "Part of a network of reactions for the thermal atomic layer deposition of Ir on itself. The slab was cut from the crystal at rev-vdW-DF2's lattice (a = 3.859 Å), and is 11.1 Å thick, with its lowest 67% of atoms held. In rev-vdW-DF2's tests of this slab with Cl, CO and an adatom, a finer k-mesh than the energies' moved an energy of adsorption by up to 0.02 eV (1.0%), a wider cell (where the site was the same) by 0.05 eV (2.3%), and more held layers by 0.06 eV (2.9%), where the percentages are of those energies' mean size.", "method": "Plane-wave PAW DFT in our DFT code. rev-vdW-DF2 made the structures and vibrations, from starts that learned potentials proposed, and r²SCAN+rVV10, optB88-vdW and RPBE are single points on those structures. optB88-vdW is close kin to rev-vdW-DF2, so their agreement shows little. RPBE has no dispersion, so it binds large fragments too weakly, to the slab and to each other. A star marks what is adsorbed. Energies are electronic, with no zero-point energy unless they say so. PET-MAD ran with D3 dispersion. The slab is Ir150, with its lowest 100 atoms held, in a cell of 1.61 nm² by 32.5 Å, with a dipole correction. Its k-mesh is 2×2 shifted for structures and 3×3 shifted for energies, which are extrapolated from a Gaussian smearing of 0.2 eV. Each energy had a search for lower electronic states. rev-vdW-DF2's also tested for a magnet, and the other methods have spin only where it found one. In a bond or a structure the slab's atoms are marked (s) and the layer's (l), and z is from the slab's highest atom under the layer alone. Atoms count as bonded within 1.22 times the sum of their covalent radii plus 0.1 Å, and hollows of different stacking aren't told apart. Wavenumbers are with the slab held still, so by the reduced mass the stretch of a bond to one of its atoms is too low, by up to about half where that atom is much the lighter. The layer is held still too, so the stretch of a heavy atom's bond to one of its light atoms can be several times too low. The layer's copies are spectators, and whatever the equation names is added to them. Every structure has that same count, which stay whole on the slab but are arranged anew, and its energy is taken against the layer alone, as its own search arranged it, which needn't be the lowest way. What is added can squeeze the spectators into the rest of a small cell, which can cost more than on a wide face at this coverage. Only a metal atom that is added, bare or in a complex, may bond to spectators, and not if one of its ligands is their like. Any other bond to one counts as another species, and so as another step. Whether such a layer would form, or last at a process's temperature, isn't tested here. Each reactant and product is at its lowest found, in a cell of its own with the whole layer. But Ir(MeCp)(cod)* was sought by landing the free molecule, so a lower form may lie behind a barrier. A path may pass through such a form, and the values still count from the given one.", "the_layer_alone_in_rev-vdW-DF2": {"copies_by_their_bonds": {"O to 3 Ir": 8}}, "search": "The learned potential PET-MAD began 64 scans, tried tops in 208 further arrangements of the spectators, and refined the lowest. DFT tried 3 of its lowest paths, and a lower one may exist. Moves between sites, of the spectators too, are taken to be faster than the step.", "known_errors": ["Against 15 barriers of small molecules on Ru, Rh, Ir and NiAl, derived from measurements (three are those of functionals that match molecular beams, one of them RPBE), the mean absolute error was 0.41 eV (46% of the mean size) in rev-vdW-DF2, 0.50 (55%) in r²SCAN+rVV10, 0.35 (39%) in optB88-vdW and 0.16 (18%) in RPBE. On average rev-vdW-DF2 put the 7 from the gas 0.56 eV (77%) too low, the 5 splittings on the surface 0.29 eV (31%) too low and the 3 recombinations 0.28 eV (22%) too high. In rev-vdW-DF2, 29 differences between them of over 0.2 eV (0.87 on average) were 58% off, and 86% had the right sign. So rev-vdW-DF2 missed our pass mark (0.2 eV and 25%, with differences under 50% off and 85% right in sign). RPBE met it. Trends between faces are barely tested. No measured case had a halogen, a precursor or a large ligand, or was on Mo or a silicide.", "In all 26 whole reactions that were checked against tabulated enthalpies (of metal halides, carbonyls and RuO₄), all four methods put the way from the gaseous precursor to the film too far uphill, by a mean 1.6 to 1.9 eV a molecule (47% to 57% of the mean size). Their spread doesn't show this error, and how it's shared among the steps is unknown.", "That check is of clean faces. Among spectators only two values were checked, water's binding among O on Ru and CO's barrier to burning among O on Rh (with 0.44 of a layer, against the measured 0.5), and the mean absolute error was 0.18 eV (20% of the mean size) in rev-vdW-DF2, 0.33 (37%) in r²SCAN+rVV10, 0.18 (21%) in optB88-vdW and 0.27 (30%) in RPBE. These are too few for a pass.", "A lower arrangement may exist. A fragment that is no step's reactant has seldom had such a start.", "Of 161 random states and tops on covered faces, a search twice as long from another seed found one lower by over 0.1 eV for 29 (18%), by 1.12 eV at most, and only a higher one for 25. It found one for 1 of the 2 that had none.", "In 14 random cases with no spin in the narrower cells, VASP's r²SCAN+rVV10 gave the saddles' heights over their two ends within 0.008 eV of this program's on average (1.0% of their mean size), and 0.04 eV at worst."], "outcome": "The top is a saddle that was converged on DFT's forces, with a negative curvature along its mode. DFT relaxations from its two sides gave the structures before and after it. Those could stop at 0.05 eV/Å, so either may be a shelf and no true minimum. It's the highest point of a path of several stages, not all of which DFT followed. The reactants are still whole on both sides of this saddle, so it only changes how they're bound. A further search went on from there towards the products, and its top lies 1.03 eV lower in rev-vdW-DF2.", "top_above_the_reactants_eV": {"covered": {"rev-vdW-DF2": 2.27, "r²SCAN+rVV10": 2.09, "optB88-vdW": 2.31, "RPBE": 3.03, "range": "0.94 eV, 39% of their mean size (0.22 eV without RPBE)"}, "clean": {"rev-vdW-DF2": 1.68, "r²SCAN+rVV10": 1.67, "optB88-vdW": 1.69, "RPBE": 2.18}}, "top_above_the_free_molecule_eV": {"covered": {"rev-vdW-DF2": 0.77, "r²SCAN+rVV10": 0.24, "optB88-vdW": 0.66, "RPBE": 3.24, "range": "3.00 eV, 244% of their mean size (0.53 eV without RPBE)", "signs": "agree"}, "clean": {"rev-vdW-DF2": 0.39, "r²SCAN+rVV10": 0.03, "optB88-vdW": 0.32, "RPBE": 2.62}}, "rise_of_the_top_from_the_clean_face_eV": {"rev-vdW-DF2": 0.38, "r²SCAN+rVV10": 0.22, "optB88-vdW": 0.34, "RPBE": 0.61, "range": "0.39 eV, 101% of their mean size (0.16 eV without RPBE)", "signs": "agree"}, "rates": {"about": "By transition-state theory, at kT/h over the highest in free energy of the top and the two sides, with no tunnelling, diffusion or count of equivalent paths. Where two fragments meet, a constant is per site, and is to be multiplied by both coverages. The adsorbate's atoms vibrate harmonically on a rigid slab, with imaginary modes and those under 50 cm⁻¹ raised to that, which understates the entropy of what is loosely bound. They leave out the layer's own vibrations and the entropy of its arrangements. The products apart have no energy here, so no rise to them is counted.", "°C": [200, 300, 400], "forward": {"rev-vdW-DF2_zero_point_change_to_the_top_eV": -0.17, "rev-vdW-DF2_prefactor_over_the_top_at_300_°C_per_s": "1.0e+13", "log10_rate_constant_per_s": {"rev-vdW-DF2": [-9.5, -5.5, -2.7], "r²SCAN+rVV10": [-7.6, -3.9, -1.3], "optB88-vdW": [-9.9, -5.8, -2.9], "RPBE": [-17.6, -12.2, -8.3], "range": [10.0, 8.3, 7.0], "range_without_RPBE": [2.3, 1.9, 1.6]}}, "from_the_gas": {"about": "Of an ideal gas that is trapped at every collision, and then either leaves or takes this step, on 15 sites a nm². It assumes a free way to where the path begins, which may be a ready hole in the layer, so the real chance may be orders of magnitude lower.", "collisions_per_site_and_s_at_10_Pa": [4100.0, 3800.0, 3500.0], "log10_chance_per_collision_if_the_way_in_is_free": {"rev-vdW-DF2": [-12.2, -10.8, -9.8], "r²SCAN+rVV10": [-6.6, -6.2, -5.9], "optB88-vdW": [-11.0, -9.8, -9.0], "RPBE": [-38.4, -32.5, -28.3], "range": [31.8, 26.3, 22.4], "range_without_RPBE": [5.6, 4.6, 3.9]}}}, "in_rev-vdW-DF2": {"apart": {"Ir(MeCp)(cod)*": "C to 1 Ir", "Ir(MeCp)*": "Ir to 3 Ir"}, "along_the_path": {"before": {"eV_against_the_top_on_the_structures_mesh": -1.5, "parting_Ir1–C17_Å": 2.1, "bonded": "no bond to the slab"}, "top": {"eV_against_the_top_on_the_structures_mesh": 0.0, "parting_Ir1–C17_Å": 2.33, "bonded": "C to 1 Ir (×2)"}, "after": {"eV_against_the_top_on_the_structures_mesh": -1.13, "parting_Ir1–C17_Å": 2.31, "bonded": "Ir to 1 Ir; C to 1 Ir (×2)"}}, "at_the_top": {"bonds_to_the_slab_Å": {"C15–Ir(s)": [2.15], "C17–Ir(s)": [2.19]}, "own_bonds_Å": {"Ir1–C6": 2.21, "C2–C6": 1.49, "Ir1–C7": 2.2, "C6–C7": 1.45, "Ir1–C9": 2.21, "C7–C9": 1.44, "Ir1–C11": 2.2, "C9–C11": 1.43, "Ir1–C13": 2.2, "C6–C13": 1.43, "C11–C13": 1.45, "Ir1–C15": 2.39, "Ir1–H16": 1.86, "C15–H16": 1.21, "Ir1–C17": 2.33, "C15–C17": 1.51, "Ir1–H18": 1.85, "C17–H18": 1.21, "C17–C19": 1.53, "C19–C22": 1.55, "C22–C25": 1.49, "C25–C27": 1.36, "C27–C29": 1.5, "C15–C32": 1.53, "C29–C32": 1.53}, "bader_charge_e": 0.61, "bader_charges_e": {"Ir1": 0.47, "C2": 0.04, "C6": -0.05, "C7": -0.07, "C9": -0.05, "C11": -0.09, "C13": -0.08, "C15": -0.17, "C17": -0.21, "C19": 0.05, "C22": 0.05, "C25": -0.03, "C27": -0.05, "C29": 0.04, "C32": 0.05}, "work_function_eV": {"the_layer_alone": 6.11, "with_it": 3.88}, "wavenumbers_cm-1": "158i 32 41 55 61 76 83 97 132 151 153 169 176 186 230 262 276 299 318 325 335 361 387 428 470 521 532 571 599 607 655 683 712 753 784 798 816 821 836 844 856 864 876 896 907 956 963 975 980 993 998 1011 1018 1047 1049 1077 1118 1164 1176 1189 1201 1209 1210 1242 1253 1278 1293 1303 1317 1324 1340 1352 1360 1372 1383 1394 1415 1423 1426 1431 1457 1462 1580 1977 1988 2837 2905 2932 2951 2956 2960 2964 2984 2985 2993 3006 3020 3041 3062 3126 3133 3149", "to_the_nearest_spectators_Å": ["H34–O(l) 2.67", "H10–O(l) 2.71", "H16–O(l) 2.96"], "structure_Å": "Ir1 0.00 0.00 3.23; C2 0.00 -3.25 3.90; H3 0.90 -3.27 4.53; H4 0.30 -3.46 2.86; H5 -0.66 -4.07 4.21; C6 -0.72 -1.95 3.99; C7 -1.65 -1.43 3.02; H8 -1.95 -1.94 2.10; C9 -2.19 -0.19 3.49; H10 -2.90 0.44 2.96; C11 -1.58 0.09 4.76; H12 -1.77 0.96 5.37; C13 -0.68 -1.00 5.07; H14 -0.08 -1.10 5.97; C15 1.26 1.65 2.04; H16 0.06 1.53 2.18; C17 1.98 0.33 2.06; H18 1.26 -0.64 2.04; C19 3.26 0.03 2.84; H20 4.13 0.33 2.22; H21 3.34 -1.07 2.92; C22 3.45 0.67 4.24; H23 4.26 0.11 4.74; H24 3.80 1.70 4.13; C25 2.22 0.62 5.07; H26 2.11 -0.25 5.74; C27 1.24 1.56 5.08; H28 0.46 1.45 5.84; C29 1.23 2.86 4.33; H30 1.81 3.61 4.90; H31 0.20 3.24 4.31; C32 1.75 2.83 2.89; H33 2.85 2.86 2.83; H34 1.41 3.76 2.41; Ir(s) 0.95 2.13 -0.03; Ir(s) 2.23 -0.21 -0.04; O(l) 2.27 6.01 1.25; O(l) -4.47 -0.94 1.24; O(l) -1.76 3.67 1.24"}}, "notes": ["On the clean face, the reactants are still whole on both sides of the saddle, so it only changes how they're bound.", "In RPBE the reactant lies above the free molecule at this structure, so barriers and rates from that state mean little there."], "run_times": ["a search for a fragment's layers with the learned potential PET-MAD (179 atoms): 2,130 s on 16 vCPUs (AMD EPYC).", "anneals by molecular dynamics, and relaxations with a learned potential, and not DFT (158 atoms): 141 s on one shared H100.", "relaxations with a learned potential, and not DFT (158 atoms): 1 s on one shared H100.", "rev-vdW-DF2 relaxation of a slab in our DFT code, 4 runs (158 atoms): 162 to 243 s each on 16 vCPUs (AMD EPYC).", "a run of our DFT code that needed more memory, 3 runs (158 to 192 atoms): 204 to 622 s each on 16 vCPUs (AMD EPYC, Intel Xeon).", "rev-vdW-DF2 single point on a slab in our DFT code, with a search for lower electronic states, 3 runs (158 to 192 atoms): 683 to 1,188 s each on 32 vCPUs (AMD EPYC).", "a search for a fragment's poses with the learned potential PET-MAD (184 atoms): 1,918 s on 16 vCPUs (AMD EPYC).", "a search for a step's saddles with the learned potential PET-MAD, 3 runs (184 to 192 atoms): 8,894 to 13,868 s each on 16 vCPUs (AMD EPYC, Intel Xeon).", "a search for a fragment's poses among spectators with the learned potential PET-MAD (192 atoms): 1,079 s on 16 vCPUs (Intel Xeon).", "rev-vdW-DF2 search for a saddle and its ends in our DFT code, with the learned potential PET-MAD choosing the steps, 2 runs (192 atoms): 7,166 to 16,597 s each on 16 vCPUs (AMD EPYC, Intel Xeon).", "r²SCAN+rVV10 single point on a slab in our DFT code, with a search for lower electronic states, 2 runs (158 to 192 atoms): 733 to 953 s each on 16 vCPUs (AMD EPYC).", "optB88-vdW single point on a slab in our DFT code, with a search for lower electronic states, 2 runs (158 to 192 atoms): 217 to 526 s each on 16 vCPUs (AMD EPYC, Intel Xeon).", "RPBE single point on a slab in our DFT code, with a search for lower electronic states, 2 runs (158 to 192 atoms): 166 to 301 s each on 16 vCPUs (AMD EPYC, Intel Xeon).", "rev-vdW-DF2 single point on a slab in our DFT code, with a search for lower electronic states (158 atoms): 92 s on 16 vCPUs (AMD EPYC).", "rev-vdW-DF2 force constants of an adsorbate by finite differences in our DFT code, 6 runs (192 atoms): 2,085 to 5,034 s each on 16 vCPUs (AMD EPYC, Intel Xeon)."]}